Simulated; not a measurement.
{"formula": "Rb2Zn2AsP", "space_group": "P-6m2", "property": "point defect", "of": {"defect": "C on P's site"}, "method": {"name": "r²SCAN+rVV10 supercell at one k-point, searched from several starting structures in PBEsol, corrected for its size, and set against HSE06's band edges", "program": "VASP 6.6.1, with our DFT code for the band edges and the permittivity, and pydefect 0.10.1 for the correction", "known_error": "Twenty-four acceptors' levels were 0.26 eV from measured ones on average, and mostly too deep, and localised holes were up to 0.8 eV too deep; formation energies were 0.5 eV off for Schottky and Frenkel pairs, nearly all in halides, and a like calculation of neutral oxygen vacancies was 0.8 eV off."}, "notes": ["Charges from +3 to −1 were calculated, in a supercell of 54 atoms whose images lie 10.8 Å apart. There, at one mean-value k-point, away from Γ, VASP relaxed 19 defect structures with PBEsol, and then, with r²SCAN+rVV10, the best at each charge that the defect held. A relaxation stops, often at its first step in the second functional, once it is predicted to gain under 4 meV more in the first or 8 meV in the second, and that gain is counted. One that runs out of steps may have up to 50 meV left. The size correction (after Kumagai and Oba) uses a static permittivity of 6.7 to 13.0 by axis.", "Only the nearest neighbours are listed, so longer bonds may be left out."], "caution": "Some of these results are doubtful; see the notes after them.", "values": {"host_band_gap_eV": 1.18, "stable_charges": [0, -1], "further_charges_may_be_stable": true, "transition_levels": [{"charges": "0/-1", "above_valence_band_eV": 0.11, "below_conduction_band_eV": 1.07}], "formation_energy_with_fermi_level_at_valence_band_top_eV": {"0": 3.64, "-1": 3.74}, "formation_energy_with_fermi_level_in_mid_gap_eV": 3.15, "growth_for_these_energies": {"favours_the_defect": "most", "chemical_potentials_from_elements_at_0_K_eV": {"C": -0.03, "P": -1.32}, "in_equilibrium_with": ["the phases into which the crystal would decompose, in its place", "solid RbZnAs (structure by analogy)", "solid RbZnP (structure by analogy)", "solid RbC₈ from the Materials Project", "solid RbZn₁₃ from the Materials Project", "solid Rb₄ZnAs₂ (structure by analogy)"]}, "unpaired_electrons": {"0": 1, "-1": 0}}, "structure": {"cell": {"a": 4.144, "c": 10.777}, "sites": [["Rb", "2g", 0, 0, 0.2472], ["Zn", "1c", "1/3", "2/3", 0], ["Zn", "1f", "2/3", "1/3", 0.5], ["As", "1d", "1/3", "2/3", 0.5], ["P", "1e", "2/3", "1/3", 0]], "relaxed_in": "r²SCAN+rVV10", "starting_structure": "a calculated one from the Open Quantum Materials Database"}, "ground_state": {"method": "r²SCAN+rVV10", "program": "our DFT code", "energy_above_hull_meV_per_atom": 7, "magnetic_order": "none"}, "notes_on_the_results": {"notes": ["Aligned by the mean electrostatic potential, HSE06's valence-band top lies 0.23 eV below r²SCAN+rVV10's, and its conduction-band bottom 0.14 eV above r²SCAN+rVV10's, whose gap is 0.81 eV with the supercell's settings. Unless it is said below, a deep level stays put while those edges move, so its depth changes by that edge's shift.", "At the level (0/−1) the hole is localised on a single C (one with 6 Rb and 3 Zn neighbours), though it is at the point of spreading. Its energy is taken from the orbital that it empties, in the distorted cell with that orbital filled, since r²SCAN would spread it out, and moves with the valence-band top from r²SCAN to HSE06. In our tests holes that spread this far over their neighbours came out 0.2 to 0.3 eV too deep in a cell of the usual size. So this acceptor may really be shallow. It isn't known whether the defect can turn positive, since no starting structure put a second hole into the first one's distortion.", "At a charge of −1, it has 3 Zn at 2.01 Å, where P had 3 Zn at 2.39 Å. At a charge of 0 the defect has the localised hole. 30% of its orbital is on one C, with 14% in all on two Zn nearby. The C's 3 bonds to Zn, of 2.01 Å, lengthen by between 0.11 and 0.16 Å, and its 6 bonds to Rb, of 3.54 to 3.58 Å, lengthen by between 0.02 and 0.08 Å.", "These energies put the crystal 7 meV per atom above its competing phases of other formulas, which is within the functional's error, so it is taken as level with them, which narrows the chemical potentials' range or fixes them.", "These further numbers aren't settled. The distortion that traps the hole costs 0.39 eV, so that its light would peak at 0.68 eV.", "With the Fermi level at the valence-band top, the formation energy is 4.74 eV at a charge of +2 and 4.78 eV at +1. By these runs those charges are never stable, and in a larger cell the defect may not keep them.", "The remaining notes are on the crystal's structure and ground state.", "At its size, the gap in r²SCAN+rVV10 is typically 20 to 40% too narrow, by our tests, and can be under half the real one."]}, "run_times": {"this_property": ["Our DFT code, r²SCAN single point, 2 runs (6 atoms): 12 s (324 k-points) and 13 s (108 k-points) on 4 vCPUs (Intel Xeon).", "Our DFT code, r²SCAN single point with band energies, 3 runs (6 atoms): from 11 s (192 k-points, bands at 3 k-points) to 33 s (192 k-points, bands at 87 k-points) on 4 vCPUs (Intel Xeon), summing to 56 s.", "Our DFT code, HSE06 single point with band energies (6 atoms, 147 k-points, bands at 1 k-point): 38 s on 16 vCPUs (Intel Xeon).", "Our DFT code, r²SCAN DFPT Γ-point phonons, permittivity and Born charges with their ground state (6 atoms, 192 k-points, 3,200-point k-mesh for the density and further k-points of its own for the field's response): 1.7 min on 16 vCPUs (Intel Xeon).", "pydefect, finite-size charge corrections, 24 runs: 1 to 3 s each on 4 vCPUs, summing to 54 s.", "Its runs, timed or not, include those on the perfect crystal, and any on an element, but not those behind its hull of competing phases."]}}